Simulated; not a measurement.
{"formula": "Hf2Ru3Sb2", "space_group": "R3m", "property": "piezoelectric response", "method": {"name": "r²SCAN, from the Berry phases and stresses of strained cells, the Born charges and the vibrations at Γ, at 0 K", "program": "dft", "known_error": "In our tests of r²SCAN on three crystals like wurtzite, d₃₃ was 2 to 20% from the measured one, and a soft crystal's coefficients, or those whose electrons' and atoms' parts largely cancel, can be much further off."}, "notes": ["The coefficients are the independent ones of one domain, in Voigt's notation, with x along a and y in the plane of a and b. e is for a held strain, and d for a free crystal. Both change sign in the inverted crystal.", "The values leave out spin–orbit coupling."], "caution": "The crystal's structure or ground state is in some doubt; see the notes after the results.", "structure": {"cell": {"a": 4.481, "c": 21.853}, "sites": [["Hf", "3a", 0, 0, 0], ["Hf", "3a", 0, 0, 0.4928], ["Ru", "3a", 0, 0, 0.1245], ["Ru", "3a", 0, 0, 0.6189], ["Ru", "3a", 0, 0, 0.8731], ["Sb", "3a", 0, 0, 0.2517], ["Sb", "3a", 0, 0, 0.7433]], "relaxed_in": "r²SCAN", "starting_structure": "a calculated one from the Open Quantum Materials Database"}, "values": {"largest_longitudinal_e_C_per_m2": 0.31, "largest_longitudinal_d_pC_per_N": 1.8, "largest_shear_d_pC_per_N": 3.8, "size_of_hydrostatic_d_pC_per_N": 0.5, "largest_longitudinal_g_mV_m_per_N": 4.8, "largest_thickness_coupling_k2_percent": 0.1, "largest_shear_thickness_coupling_k2_percent": 0.3, "largest_clamped_film_e31f_C_per_m2": 0.43, "largest_harvesting_figure_GPa": 0.5, "e_C_per_m2": {"e15": 0.22, "e22": 0.27, "e31": -0.15, "e33": 0.02}, "d_pC_per_N": {"d15": 2.6, "d22": 1.4, "d31": -0.4, "d33": 0.4}, "elastic_constants_GPa": {"C11": 322, "C12": 126, "C13": 124, "C33": 301, "C44": 91.7, "C14": 4.5}}, "ground_state": {"method": "r²SCAN", "program": "dft", "energy_above_hull_meV_per_atom": 0, "magnetic_order": "none"}, "notes_on_the_results": {"notes": ["The longitudinal e is largest in size along (x, y, z) = (0.00, 0.96, 0.30), at +0.31 C/m². Of that, +0.01 comes from the electrons with the atoms held, and +0.30 from the atoms' shifts, to which the vibration at 209 cm⁻¹ (54% Ru and 45% Sb, by kinetic energy) gives +0.26.", "A plate's most nearly longitudinal thickness vibration has a coupling k² of up to 0.1%, with the plate's normal along (x, y, z) = (0.00, 0.95, 0.33). Along it, the static permittivity with the cell held is 42.9, and the stiffness against stretching is 314 GPa. A shear thickness vibration's k² is up to 0.3%, with the normal along a. Its motion is along (x, y, z) = (0.00, −0.45, 0.89), with an e of 0.32 C/m² in size and a stiffness at zero field of 89.4 GPa. The static permittivity along that normal is 43.2.", "In a film that its substrate holds in the plane, the transverse coefficient e₃₁,f, which is the charge on its faces for a stretch in the plane, is up to 0.43 C/m² in size, with the film's normal along (x, y, z) = (0.00, 0.94, 0.35). With that normal, e₃₁,f is −0.43 C/m² for a stretch along (x, y, z) = (1.00, 0.00, 0.00), against −0.23 for one across that. Of the −0.43, −0.07 comes from the electrons with the atoms held, and −0.36 from the atoms' shifts, to which the vibration at 209 cm⁻¹ (54% Ru and 45% Sb, by kinetic energy) gives −0.22. The harvesting figure e₃₁,f²/ε is up to 0.50 GPa, with the normal along (x, y, z) = (0.00, 0.93, 0.37), where the film's relative permittivity is 42.8.", "In size, the largest longitudinal d is 1.8 pC/N, along (x, y, z) = (0.00, 0.93, 0.37). The largest voltage coefficient g of a plate with electrodes on its faces, which is d over the free crystal's permittivity, both along its normal, is 4.8 mV m/N, along (x, y, z) = (0.00, 0.92, 0.38). The largest shear coefficient of any cut is 3.8 pC/N in size, with the field along a, and the shear in a plane that contains the field. The hydrostatic coefficient, which is the polarisation that an equal pressure on all sides gives, is 0.5 pC/N in size. For a field along the polar axis, in whichever sense gives the larger result, the least of the three principal strain coefficients is −0.4 pC/N. That is no further from zero than its error of 0.8 pC/N, so its sign isn't settled.", "The remaining notes are on the crystal's structure and ground state.", "Without spin–orbit coupling, a narrow gap in r²SCAN of a compound of Sb, Te, Hg or Tl can be too wide as well as too narrow."]}, "run_times": {"this_property": ["r²SCAN DFPT Γ-point phonons, permittivity and Born charges with their ground state (7 atoms, 196 k-points, further k-points of its own for the field's response): 52 s on 16 vCPUs (AMD EPYC).", "r²SCAN single point with Berry-phase polarisation (7 atoms, 10×10×10 k-mesh): 42 s on 4 vCPUs (AMD EPYC).", "r²SCAN single point with Berry-phase polarisation, 4 runs (7 atoms, 10×10×10 k-mesh): 25 to 38 s each on 16 vCPUs (AMD EPYC), summing to 2.1 min.", "Together these used 51 vCPU-minutes."]}}